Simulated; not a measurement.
{"formula": "Nb3Si2", "space_group": "P4/mbm", "property": "shifts of the vibrations at Γ with pressure", "method": {"name": "harmonic modes at Γ, from force constants by perturbation theory in r²SCAN, in cells with 2% less and more volume, with the shape and atoms relaxed", "program": "The DFT code, with our own scripts for the modes and their slopes", "known_error": "In our only test on a metal, Sb, the slope was nearly twice the measured one, while in 14 insulators without moments, half of 62 measured slopes, all under 10 cm⁻¹ per GPa, were met within 0.4."}, "notes": ["A Grüneisen parameter is −d ln ν/d ln V, and a slope is that times the frequency over the bulk modulus, both at zero pressure and 0 K.", "In our tests, two codes' Grüneisen parameters differed by up to 0.15 for lines above 170 cm⁻¹, and mostly by up to 0.4 for those from 90 to 150, and none under 90 was compared. For a line near 90 cm⁻¹ that pressure softens fast, they were −5.9 and −4.4.", "The k-points can move a metal's low modes far: in our tests a denser mesh raised one by half in one metal, and made a large imaginary one real in another."], "caution": "Some of these results are doubtful; see the notes after them.", "values": {"highest_mode_slope_cm-1_per_GPa": 3.7, "highest_mode_gruneisen_parameter": 1.6, "least_gruneisen_parameter_of_modes_from_50_cm-1": 1.2, "modes": [{"frequency_cm-1": 97, "symmetry": "B1g", "allowed_in": "Raman", "gruneisen_parameter": 2.4, "slope_cm-1_per_GPa": 1.1, "kinetic_energy_and_motion": "Nb 96%"}, {"frequency_cm-1": 145, "symmetry": "A1u", "allowed_in": "neither Raman nor infrared", "gruneisen_parameter": 1.2, "slope_cm-1_per_GPa": 0.9, "kinetic_energy_and_motion": "Nb 100%"}, {"frequency_cm-1": 161, "symmetry": "A2u", "allowed_in": "infrared", "gruneisen_parameter": 1.5, "slope_cm-1_per_GPa": 1.2, "kinetic_energy_and_motion": "Nb 92%"}, {"frequency_cm-1": 162, "symmetry": "Eu", "allowed_in": "infrared", "gruneisen_parameter": 2.0, "slope_cm-1_per_GPa": 1.6, "kinetic_energy_and_motion": "Nb 92%"}, {"frequency_cm-1": 162, "symmetry": "A2g", "allowed_in": "neither Raman nor infrared", "gruneisen_parameter": 1.2, "slope_cm-1_per_GPa": 1.0, "kinetic_energy_and_motion": "Nb 91%"}, {"frequency_cm-1": 172, "symmetry": "Eg", "allowed_in": "Raman", "gruneisen_parameter": 2.27, "slope_cm-1_per_GPa": 1.9, "kinetic_energy_and_motion": "Nb 89%"}, {"frequency_cm-1": 177, "symmetry": "A1g", "allowed_in": "Raman", "gruneisen_parameter": 1.86, "slope_cm-1_per_GPa": 1.6, "kinetic_energy_and_motion": "Nb 93%"}, {"frequency_cm-1": 186, "symmetry": "B1u", "allowed_in": "neither Raman nor infrared", "gruneisen_parameter": 2.37, "slope_cm-1_per_GPa": 2.2, "kinetic_energy_and_motion": "Nb 100%"}, {"frequency_cm-1": 187, "symmetry": "B2g", "allowed_in": "Raman", "gruneisen_parameter": 2.28, "slope_cm-1_per_GPa": 2.1, "kinetic_energy_and_motion": "Nb 99%"}, {"frequency_cm-1": 189, "symmetry": "Eu", "allowed_in": "infrared", "gruneisen_parameter": 1.67, "slope_cm-1_per_GPa": 1.6, "kinetic_energy_and_motion": "Nb 93%"}, {"frequency_cm-1": 222, "symmetry": "Eu", "allowed_in": "infrared", "gruneisen_parameter": 1.75, "slope_cm-1_per_GPa": 1.9, "kinetic_energy_and_motion": "Nb 99%"}, {"frequency_cm-1": 332, "symmetry": "Eg", "allowed_in": "Raman", "gruneisen_parameter": 1.6, "slope_cm-1_per_GPa": 2.6, "kinetic_energy_and_motion": "Si 89%"}, {"frequency_cm-1": 337, "symmetry": "B1u", "allowed_in": "neither Raman nor infrared", "gruneisen_parameter": 1.49, "slope_cm-1_per_GPa": 2.5, "kinetic_energy_and_motion": "Si 100%"}, {"frequency_cm-1": 353, "symmetry": "Eu", "allowed_in": "infrared", "gruneisen_parameter": 1.6, "slope_cm-1_per_GPa": 2.8, "kinetic_energy_and_motion": "Si 85%"}, {"frequency_cm-1": 359, "symmetry": "A2g", "allowed_in": "neither Raman nor infrared", "gruneisen_parameter": 1.5, "slope_cm-1_per_GPa": 2.7, "kinetic_energy_and_motion": "Si 91%"}, {"frequency_cm-1": 364, "symmetry": "B1g", "allowed_in": "Raman", "gruneisen_parameter": 1.39, "slope_cm-1_per_GPa": 2.5, "kinetic_energy_and_motion": "Si 96%"}, {"frequency_cm-1": 368, "symmetry": "A2u", "allowed_in": "infrared", "gruneisen_parameter": 1.71, "slope_cm-1_per_GPa": 3.1, "kinetic_energy_and_motion": "Si 75%, Nb 25%"}, {"frequency_cm-1": 404, "symmetry": "Eu", "allowed_in": "infrared", "gruneisen_parameter": 1.43, "slope_cm-1_per_GPa": 2.9, "kinetic_energy_and_motion": "Si 82%, Nb 18%"}, {"frequency_cm-1": 447, "symmetry": "A1g", "allowed_in": "Raman", "gruneisen_parameter": 1.87, "slope_cm-1_per_GPa": 4.1, "kinetic_energy_and_motion": "Si 93%; stretches Si–Si"}, {"frequency_cm-1": 471, "symmetry": "B2g", "allowed_in": "Raman", "gruneisen_parameter": 1.6, "slope_cm-1_per_GPa": 3.7, "kinetic_energy_and_motion": "Si 99%; stretches Si–Si"}], "bulk_modulus_GPa": 202, "percent_change_of_axes_for_1_percent_of_volume": {"a": 0.3, "c": 0.41}}, "structure": {"cell": {"a": 6.732, "c": 3.502}, "sites": [["Nb", "2a", 0, 0, 0], ["Nb", "4h", 0.1718, 0.6718, 0.5], ["Si", "4g", 0.3729, 0.8729, 0]], "relaxed_in": "r²SCAN", "starting_structure": "a calculated one from the Materials Project"}, "ground_state": {"method": "r²SCAN", "program": "dft", "energy_above_hull_meV_per_atom": 16, "magnetic_order": "none"}, "notes_on_the_results": {"notes": ["If it's really a metal, free electrons largely hide the infrared lines.", "A separate calculation of its harmonic spectrum, by frozen waves, found no imaginary mode at its own wavevectors."]}, "run_times": {"this_property": ["r²SCAN relaxation in a fixed cell, 5 runs (10 atoms, 576 k-points): from 8 s (2 steps) to 12 s (3 steps) on 16 vCPUs (AMD EPYC), summing to 47 s.", "r²SCAN DFPT Γ-point phonons with their ground state, 3 runs (10 atoms, 576 k-points): 4.2 to 5.5 min each on 16 vCPUs (AMD EPYC), summing to 14 min.", "Together these used 4.0 vCPU-hours."]}}